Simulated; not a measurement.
{"formula": "C12H24CaCl2N6O7", "space_group": "C2", "property": "effective masses", "method": {"name": "r²SCAN+rVV10 without spin–orbit coupling or phonons, as the bare bands' conductivity masses, averaged over each edge's carriers at 300 K", "program": "The DFT code and BoltzTraP2 26.3.1"}, "notes": ["A carrier's mass is the harmonic mean over directions.", "The distance to the next band is the least at one k-point, among the states within 0.1 eV of the edge.", "Values are capped at 50 mₑ. A heavier mass is only rough, and the interpolation's noise can make it far too light.", "Coordinates of k are in the reciprocal axes of the conventional cell.", "The remaining notes are on the crystal's structure and ground state.", "The gap in r²SCAN+rVV10 is typically 20 to 30% too narrow, by our tests."], "caution": "Some of these results are doubtful; see the notes after them.", "values": {"electron_mass_mₑ": 5.0, "electron_masses_by_direction_mₑ": {"along b": 2.5, "at 20° from c": 5.7, "at 20° from the normal to the bc plane": 40}, "electron_density_of_states_mass_mₑ": 8.6, "effective_density_of_conduction_states_at_300_K_per_cm3": 6.3e+20, "conduction_bottom_at": "near k = (0.46, 0, −0.12)", "distance_to_the_next_conduction_band_eV": 0.0, "hole_mass_mₑ": 4.2, "hole_masses_by_direction_mₑ": {"along b": 1.4, "at 5° from the normal to the ab plane": "over 50", "at 5° from a": "over 50"}, "hole_density_of_states_mass_mₑ": 11, "effective_density_of_valence_states_at_300_K_per_cm3": 8.8e+20, "valence_top_at": "zone-boundary point k = (0.5, 0.5, 0)", "distance_to_the_next_valence_band_eV": 0.0}, "structure": {"cell": {"a": 20.561, "b": 5.013, "c": 10.651, "beta": 115.81}, "sites": [["Ca", "2a", 0, 0.0121, 0], ["C", "4c", 0.0766, 0.517, 0.9199], ["C", "4c", 0.1001, 0.3854, 0.8168], ["C", "4c", 0.1806, 0.3201, 0.8939], ["C", "4c", 0.2122, 0.1959, 0.8061], ["C", "4c", 0.2255, 0.9084, 0.6684], ["C", "4c", 0.2278, 0.7715, 0.21], ["O", "2b", 0, 0.9851, 0.5], ["O", "4c", 0.064, 0.763, 0.9063], ["O", "4c", 0.0743, 0.3689, 0.0126], ["O", "4c", 0.0872, 0.9511, 0.2351], ["N", "4c", 0.0858, 0.5665, 0.6979], ["N", "4c", 0.1836, 0.9678, 0.7298], ["N", "4c", 0.2205, 0.5866, 0.2977], ["H", "4c", 0.0324, 0.1024, 0.4816], ["H", "4c", 0.0339, 0.6364, 0.6564], ["H", "4c", 0.0692, 0.2021, 0.7764], ["H", "4c", 0.0779, 0.8033, 0.2846], ["H", "4c", 0.0941, 0.1069, 0.2951], ["H", "4c", 0.0928, 0.4735, 0.6183], ["H", "4c", 0.1208, 0.7352, 0.7238], ["H", "4c", 0.1793, 0.5769, 0.3261], ["H", "4c", 0.1856, 0.1873, 0.9791], ["H", "4c", 0.1898, 0.9322, 0.1671], ["H", "4c", 0.2101, 0.5024, 0.9412], ["H", "4c", 0.2182, 0.7405, 0.6002], ["Cl", "4c", 0.0919, 0.4408, 0.4113]], "relaxed_in": "r²SCAN+rVV10", "starting_structure": "a measured one from the Crystallography Open Database"}, "ground_state": {"method": "r²SCAN+rVV10", "program": "dft", "energy_above_hull_meV_per_atom": 126, "magnetic_order": "none"}, "notes_on_the_results": {"notes": ["Holes, whose edge lies at the zone-boundary point k = (0.5, 0.5, 0): 1.42 mₑ along b, 360 at 5° from the normal to the ab plane and 520 at 5° from a, with a harmonic mean of 4.24. Their density-of-states mass, with all bands and valleys, is 10.7 mₑ. At the edge's own wavevector, the next band lies 0.02 eV lower. Among the states within 0.1 eV of the edge, that vertical distance falls to zero.", "HSE06 puts the conduction bottom at Γ, so the electrons' masses may differ from these."], "on_the_method": {"known_error": "We have no test on bands as narrow as its electrons' and holes', whose masses depend strongly on the functional, and whose real carriers often hop as small polarons."}}, "run_times": {"this_property": ["r²SCAN+rVV10 single point with band energies, 6 runs (52 atoms, 24 k-points): from 10 s (bands at 2 k-points) to 1.9 min (bands at 320 k-points) on 16 vCPUs (AMD EPYC), summing to 6.6 min.", "BoltzTraP2, band interpolation and Boltzmann transport (52 atoms, 6 bands, 506 irreducible k-points): 7 s on 4 vCPUs (AMD EPYC).", "Together these used 1.8 vCPU-hours."]}}